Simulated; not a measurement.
{"formula": "Ca3Zn", "space_group": "Cmcm", "property": "surface energy and work function", "of": {"face": "(1 0 0)", "termination": "Ca3Zn, with Ca3Zn at 2.05 Å beneath it as cut"}, "method": {"name": "r²SCAN on a slab", "program": "dft", "known_error": "In our r²SCAN tests on four faces of Fe and Ni, work functions were 0.25 to 1.0 eV too low, and Fe's mean surface energy matched measurement; other magnets' are untested."}, "notes": ["The slab was started in the crystal's magnetic order, and no other was tried at the face.", "The surface stress is rough: in our test on one face of a metal, it went from 0.8 to 1.9 N/m with the mesh and the thickness.", "The cut breaks 14.9 Ca–Ca (3.70 to 3.99 Å) and 8.9 Ca–Zn (3.08 to 3.15 Å) bonds per nm², for the two new faces together.", "The slab is bare and stoichiometric. A learned potential (PET-OMat) chose its cut and starting positions, from which r²SCAN relaxed it. A reconstruction may have been missed, and no other thickness was tried."], "caution": "The crystal's structure or ground state is in some doubt; see the notes after the results.", "values": {"surface_energy_J_per_m2": 0.61, "work_function_eV": 2.79, "tensile_surface_stress_averaged_over_directions_N_per_m": 0.6, "outer_atoms_move_out_from_slab_middle_A": {"Ca": -0.04, "Zn": -0.21}}, "structure": {"cell": {"a": 4.094, "b": 13.228, "c": 10.137}, "sites": [["Ca", "4c", 0, 0.0719, 0.25], ["Ca", "8f", 0, 0.3558, 0.0632], ["Zn", "4c", 0, 0.7459, 0.25]], "relaxed_in": "r²SCAN", "starting_structure": "a calculated one from the Materials Project", "slab": {"atoms": 40, "thickness_A": 10.2, "surface_cell": {"a": 10.14, "b": 13.23, "gamma": 90.0}}}, "ground_state": {"method": "r²SCAN", "program": "dft", "energy_above_hull_meV_per_atom": 1, "magnetic_order": "ferromagnetic", "kind_of_order_is_decided_in_this_method": false}, "notes_on_the_results": {"notes": ["The remaining notes are on the crystal's structure and ground state.", "The magnetic order is undecided, since a rougher run with opposed spins, which are slight within the atomic spheres, ended near or below parallel spins and wasn't followed up. DFT often gives a metal weak moments that the real one lacks, so this one's may not be real."]}, "run_times": {"this_property": ["The learned potential PET-OMat, first guess at the structure, which DFT may not use (8 atoms): 8 s on 4 vCPUs (Intel Xeon).", "The learned potential PET-OMat, screening and relaxations of candidate slabs, 3 runs (at most 96 atoms): from 28 s (1 face) to 3.0 min (13 faces) on 16 vCPUs, summing to 4.0 min.", "r²SCAN relaxation in a fixed cell (16 atoms, 36 k-points, spin-polarised, cell with vacuum, 4 steps): 6.2 min on 4 vCPUs (Intel Xeon Platinum 8488C).", "r²SCAN relaxation in a fixed cell, 3 runs (spin-polarised, cell with vacuum): from 87 s (16 atoms, 81 k-points, 4 steps) to 15 min (40 atoms, 12 k-points, 12 steps) on 16 vCPUs, summing to 24 min.", "r²SCAN single point, 4 runs (spin-polarised): from 3.9 min (8 atoms, 840 k-points) to 32 min (16 atoms, 112 k-points, cell with vacuum) on 4 vCPUs, summing to 45 min.", "r²SCAN single point, 3 runs (spin-polarised): from 7.0 min (40 atoms, 30 k-points, cell with vacuum) to 19 min (8 atoms, 960 k-points) on 16 vCPUs, summing to 35 min.", "Together these used 20 vCPU-hours.", "These runs were for 4 cuts of its faces together."]}}